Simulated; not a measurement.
{"material": "amorphous Sr₀.₉La₀.₁O₀.₉N₀.₁ on GaN", "family": "amorphous insulators on GaN and silicon carbide", "design": {"channel": "GaN", "host": "Sr", "guest": "La", "share": 0.1, "nitrogen": 0.1}, "what": "one periodic stack of amorphous Sr₀.₉La₀.₁O₀.₉N₀.₁ and GaN(0001), with two interfaces", "formula": "Ga120La5Sr48H18N127O54", "method": "Quenched from the melt with the learned potential PET-MAD, and partly relaxed in r²SCAN with the channel's inner planes held. The barriers use this stack's line-up, HSE06 edges for the channel, and dielectric-dependent PBE0 edges for the vibrating glass. The channel is two mirrored halves, whose backs are capped with hydrogen and face each other across a gap.", "check_against_measurements": {"summary": "Barriers for holes were compared with 18 photoemission values from three groups, mostly of simple oxides on GaN. A change of insulator within one group's values was 0.63 eV off, against 1.03 eV for predicting no change, but among the metal oxides alone it was hardly better than predicting no change. Barriers for electrons failed the same check (1.6 eV off, no better than no change), and oxynitrides, the interface's own dipole and the other properties are unchecked.", "properties": {"barrier for holes": {"bar": "missed, with an error in a change of 0.63 eV, where 0.5 was allowed and predicting no change gives 1.03", "least_change_taken_as_resolved": "0.65 eV"}}, "failed": {"barrier for electrons": "an error in a change of 1.63 eV, against a bar of 0.50 and 1.60 for predicting no change"}}, "caveats": ["By our own rule, a cell is partly crystallised if its cations' strongest Bragg peak is over half a perfect crystal's. Glassy ones have 0.15 to 0.4 of it, and some lie between.", "The hybrid's gaps of these glasses can miss those of real films by about 2 eV either way. Silica's is 9.9 eV against a measured 8.9 (Afanas'ev and Stesmans, 2000), and MgO's barriers on GaN are 2.3 eV for holes and 0.1 for electrons, against a measured 1.2 and 2.8 (Supardan and colleagues, 2019)."], "caution": "Some of these results are doubtful; see the notes after them.", "quench_ps": 13.8, "partly_crystallised": false, "strongest_bragg_peak_of_the_cations": 0.345, "barriers_ev": {"electrons": -0.173, "holes": -0.547}, "r2scan_gap_at_one_k_point_ev": 0.321, "largest_force_left_ev_angstrom": 0.488, "structure_from_learned_potential": {"lattice_angstrom": [[9.567, 5.524, 0.0], [-9.567, 5.524, 0.0], [0.0, 0.0, 52.871]], "sites_fractional": [["Ga", 0.9872, 0.4885, 0.5323], ["Ga", 0.1703, 0.8345, 0.5224], ["Ga", 0.9974, 0.0106, 0.5332], ["Ga", 0.178, 0.3398, 0.5317], ["Ga", 0.3394, 0.6726, 0.5325], ["Ga", 0.3241, 0.1563, 0.5331], ["Ga", 0.4962, 0.4954, 0.5215], ["Ga", 0.6636, 0.8345, 0.5229], ["Ga", 0.5118, 0.0084, 0.535], ["Ga", 0.6612, 0.3439, 0.5333], ["Ga", 0.8377, 0.6733, 0.5326], ["Ga", 0.835, 0.1727, 0.5232], ["N", 0.1626, 0.6601, 0.5204], ["N", 0.3428, 0.0006, 0.519], ["N", 0.1655, 0.1676, 0.5192], ["N", 0.3358, 0.509, 0.5171], ["N", 0.5001, 0.8409, 0.5186], ["N", 0.4894, 0.3243, 0.5179], ["N", 0.6677, 0.6673, 0.519], ["N", 0.8311, 0.0014, 0.5174], ["N", 0.6687, 0.1779, 0.5196], ["N", 0.8308, 0.505, 0.5193], ["N", 0.0031, 0.8426, 0.5196], ["N", 0.0078, 0.3351, 0.5182], ["Ga", 0.1657, 0.663, 0.4813], ["Ga", 0.3373, 0.0032, 0.4812], ["Ga", 0.1672, 0.167, 0.4822], ["Ga", 0.3308, 0.5006, 0.4802], ["Ga", 0.4969, 0.8345, 0.481], ["Ga", 0.4988, 0.3289, 0.4807], ["Ga", 0.6688, 0.6667, 0.4798], ["Ga", 0.8356, 0.001, 0.4796], ["Ga", 0.6643, 0.1678, 0.4815], ["Ga", 0.8328, 0.5, 0.4822], ["Ga", 0.9984, 0.8348, 0.4812], ["Ga", 0.0035, 0.3357, 0.4807], ["N", 0.0, 0.5, 0.4695], ["N", 0.1667, 0.8333, 0.4695], ["N", 0.0, 0.0, 0.4695], ["N", 0.1667, 0.3333, 0.4695], ["N", 0.3333, 0.6667, 0.4695], ["N", 0.3333, 0.1667, 0.4695], ["N", 0.5, 0.5, 0.4695], ["N", 0.6667, 0.8333, 0.4695], ["N", 0.5, 0.0, 0.4695], ["N", 0.6667, 0.3333, 0.4695], ["N", 0.8333, 0.6667, 0.4695], ["N", 0.8333, 0.1667, 0.4695], ["Ga", 0.0, 0.5, 0.4324], ["Ga", 0.1667, 0.8333, 0.4324], ["Ga", 0.0, 0.0, 0.4324], ["Ga", 0.1667, 0.3333, 0.4324], ["Ga", 0.3333, 0.6667, 0.4324], ["Ga", 0.3333, 0.1667, 0.4324], ["Ga", 0.5, 0.5, 0.4324], ["Ga", 0.6667, 0.8333, 0.4324], ["Ga", 0.5, 0.0, 0.4324], ["Ga", 0.6667, 0.3333, 0.4324], ["Ga", 0.8333, 0.6667, 0.4324], ["Ga", 0.8333, 0.1667, 0.4324], ["N", 0.1667, 0.6667, 0.4203], ["N", 0.3333, 1.0, 0.4203], ["N", 0.1667, 0.1667, 0.4203], ["N", 0.3333, 0.5, 0.4203], ["N", 0.5, 0.8333, 0.4203], ["N", 0.5, 0.3333, 0.4203], ["N", 0.6667, 0.6667, 0.4203], ["N", 0.8333, 1.0, 0.4203], ["N", 0.6667, 0.1667, 0.4203], ["N", 0.8333, 0.5, 0.4203], ["N", 0.0, 0.8333, 0.4203], ["N", 1.0, 0.3333, 0.4203], ["Ga", 0.1667, 0.6667, 0.3833], ["Ga", 0.3333, 1.0, 0.3833], ["Ga", 0.1667, 0.1667, 0.3833], ["Ga", 0.3333, 0.5, 0.3833], ["Ga", 0.5, 0.8333, 0.3833], ["Ga", 0.5, 0.3333, 0.3833], ["Ga", 0.6667, 0.6667, 0.3833], ["Ga", 0.8333, 1.0, 0.3833], ["Ga", 0.6667, 0.1667, 0.3833], ["Ga", 0.8333, 0.5, 0.3833], ["Ga", 0.0, 0.8333, 0.3833], ["Ga", 1.0, 0.3333, 0.3833], ["N", 0.0, 0.5, 0.3712], ["N", 0.1667, 0.8333, 0.3712], ["N", 0.0, 0.0, 0.3712], ["N", 0.1667, 0.3333, 0.3712], ["N", 0.3333, 0.6667, 0.3712], ["N", 0.3333, 0.1667, 0.3712], ["N", 0.5, 0.5, 0.3712], ["N", 0.6667, 0.8333, 0.3712], ["N", 0.5, 0.0, 0.3712], ["N", 0.6667, 0.3333, 0.3712], ["N", 0.8333, 0.6667, 0.3712], ["N", 0.8333, 0.1667, 0.3712], ["Ga", 0.0, 0.5, 0.3342], ["Ga", 0.1667, 0.8333, 0.3342], ["Ga", 0.0, 0.0, 0.3342], ["Ga", 0.1667, 0.3333, 0.3342], ["Ga", 0.3333, 0.6667, 0.3342], ["Ga", 0.3333, 0.1667, 0.3342], ["Ga", 0.5, 0.5, 0.3342], ["Ga", 0.6667, 0.8333, 0.3342], ["Ga", 0.5, 0.0, 0.3342], ["Ga", 0.6667, 0.3333, 0.3342], ["Ga", 0.8333, 0.6667, 0.3342], ["Ga", 0.8333, 0.1667, 0.3342], ["N", 0.1667, 0.6667, 0.3221], ["N", 0.3333, 1.0, 0.3221], ["N", 0.1667, 0.1667, 0.3221], ["N", 0.3333, 0.5, 0.3221], ["N", 0.5, 0.8333, 0.3221], ["N", 0.5, 0.3333, 0.3221], ["N", 0.6667, 0.6667, 0.3221], ["N", 0.8333, 1.0, 0.3221], ["N", 0.6667, 0.1667, 0.3221], ["N", 0.8333, 0.5, 0.3221], ["N", 0.0, 0.8333, 0.3221], ["N", 1.0, 0.3333, 0.3221], ["H", 0.3333, 1.0, 0.3028], ["H", 0.1667, 0.1667, 0.3028], ["H", 0.3333, 0.5, 0.3028], ["H", 0.5, 0.8333, 0.3028], ["H", 0.6667, 0.6667, 0.3028], ["H", 0.6667, 0.1667, 0.3028], ["H", 0.8333, 0.5, 0.3028], ["H", 0.0, 0.8333, 0.3028], ["H", 1.0, 0.3333, 0.3028], ["Ga", 0.0198, 0.5049, 0.0024], ["Ga", 0.1687, 0.8327, 0.9994], ["Ga", 0.998, 0.9986, 0.0087], ["Ga", 0.1654, 0.3327, 0.008], ["Ga", 0.3084, 0.6478, 0.9996], ["Ga", 0.3333, 0.1596, 0.9963], ["Ga", 0.4958, 0.4973, 0.9984], ["Ga", 0.6597, 0.8271, 0.0077], ["Ga", 0.5053, 0.9985, 0.9968], ["Ga", 0.6778, 0.336, 0.9973], ["Ga", 0.8377, 0.6712, 0.999], ["Ga", 0.8442, 0.1687, 0.9988], ["N", 0.1692, 0.676, 0.0152], ["N", 0.3384, 0.0, 0.0105], ["N", 0.1691, 0.1654, 0.0118], ["N", 0.334, 0.4986, 0.013], ["N", 0.4882, 0.8216, 0.01], ["N", 0.5022, 0.3309, 0.0091], ["N", 0.6657, 0.6614, 0.0119], ["N", 0.8287, 0.9966, 0.013], ["N", 0.6733, 0.1658, 0.0102], ["N", 0.8444, 0.5047, 0.0101], ["N", 0.0025, 0.8344, 0.0128], ["N", 0.9991, 0.3314, 0.0146], ["Ga", 0.1672, 0.6683, 0.0509], ["Ga", 0.3342, 0.9999, 0.0481], ["Ga", 0.1701, 0.1672, 0.0509], ["Ga", 0.3363, 0.5028, 0.0503], ["Ga", 0.4953, 0.8327, 0.0493], ["Ga", 0.5007, 0.3323, 0.0477], ["Ga", 0.6667, 0.6635, 0.0499], ["Ga", 0.8323, 0.0017, 0.0513], ["Ga", 0.6668, 0.1668, 0.048], ["Ga", 0.8342, 0.4998, 0.0485], ["Ga", 0.0008, 0.8301, 0.0503], ["Ga", 0.9977, 0.3332, 0.0511], ["N", 0.0, 0.5, 0.0612], ["N", 0.1667, 0.8333, 0.0612], ["N", 0.0, 0.0, 0.0612], ["N", 0.1667, 0.3333, 0.0612], ["N", 0.3333, 0.6667, 0.0612], ["N", 0.3333, 0.1667, 0.0612], ["N", 0.5, 0.5, 0.0612], ["N", 0.6667, 0.8333, 0.0612], ["N", 0.5, 0.0, 0.0612], ["N", 0.6667, 0.3333, 0.0612], ["N", 0.8333, 0.6667, 0.0612], ["N", 0.8333, 0.1667, 0.0612], ["Ga", 0.0, 0.5, 0.0982], ["Ga", 0.1667, 0.8333, 0.0982], ["Ga", 0.0, 0.0, 0.0982], ["Ga", 0.1667, 0.3333, 0.0982], ["Ga", 0.3333, 0.6667, 0.0982], ["Ga", 0.3333, 0.1667, 0.0982], ["Ga", 0.5, 0.5, 0.0982], ["Ga", 0.6667, 0.8333, 0.0982], ["Ga", 0.5, 0.0, 0.0982], ["Ga", 0.6667, 0.3333, 0.0982], ["Ga", 0.8333, 0.6667, 0.0982], ["Ga", 0.8333, 0.1667, 0.0982], ["N", 0.1667, 0.6667, 0.1104], ["N", 0.3333, 1.0, 0.1104], ["N", 0.1667, 0.1667, 0.1104], ["N", 0.3333, 0.5, 0.1104], ["N", 0.5, 0.8333, 0.1104], ["N", 0.5, 0.3333, 0.1104], ["N", 0.6667, 0.6667, 0.1104], ["N", 0.8333, 1.0, 0.1104], ["N", 0.6667, 0.1667, 0.1104], ["N", 0.8333, 0.5, 0.1104], ["N", 0.0, 0.8333, 0.1104], ["N", 1.0, 0.3333, 0.1104], ["Ga", 0.1667, 0.6667, 0.1474], ["Ga", 0.3333, 1.0, 0.1474], ["Ga", 0.1667, 0.1667, 0.1474], ["Ga", 0.3333, 0.5, 0.1474], ["Ga", 0.5, 0.8333, 0.1474], ["Ga", 0.5, 0.3333, 0.1474], ["Ga", 0.6667, 0.6667, 0.1474], ["Ga", 0.8333, 1.0, 0.1474], ["Ga", 0.6667, 0.1667, 0.1474], ["Ga", 0.8333, 0.5, 0.1474], ["Ga", 0.0, 0.8333, 0.1474], ["Ga", 1.0, 0.3333, 0.1474], ["N", 0.0, 0.5, 0.1595], ["N", 0.1667, 0.8333, 0.1595], ["N", 0.0, 0.0, 0.1595], ["N", 0.1667, 0.3333, 0.1595], ["N", 0.3333, 0.6667, 0.1595], ["N", 0.3333, 0.1667, 0.1595], ["N", 0.5, 0.5, 0.1595], ["N", 0.6667, 0.8333, 0.1595], ["N", 0.5, 0.0, 0.1595], ["N", 0.6667, 0.3333, 0.1595], ["N", 0.8333, 0.6667, 0.1595], ["N", 0.8333, 0.1667, 0.1595], ["Ga", 0.0, 0.5, 0.1965], ["Ga", 0.1667, 0.8333, 0.1965], ["Ga", 0.0, 0.0, 0.1965], ["Ga", 0.1667, 0.3333, 0.1965], ["Ga", 0.3333, 0.6667, 0.1965], ["Ga", 0.3333, 0.1667, 0.1965], ["Ga", 0.5, 0.5, 0.1965], ["Ga", 0.6667, 0.8333, 0.1965], ["Ga", 0.5, 0.0, 0.1965], ["Ga", 0.6667, 0.3333, 0.1965], ["Ga", 0.8333, 0.6667, 0.1965], ["Ga", 0.8333, 0.1667, 0.1965], ["N", 0.1667, 0.6667, 0.2086], ["N", 0.3333, 1.0, 0.2086], ["N", 0.1667, 0.1667, 0.2086], ["N", 0.3333, 0.5, 0.2086], ["N", 0.5, 0.8333, 0.2086], ["N", 0.5, 0.3333, 0.2086], ["N", 0.6667, 0.6667, 0.2086], ["N", 0.8333, 1.0, 0.2086], ["N", 0.6667, 0.1667, 0.2086], ["N", 0.8333, 0.5, 0.2086], ["N", 0.0, 0.8333, 0.2086], ["N", 1.0, 0.3333, 0.2086], ["H", 0.3333, 1.0, 0.2279], ["H", 0.1667, 0.1667, 0.2279], ["H", 0.3333, 0.5, 0.2279], ["H", 0.5, 0.8333, 0.2279], ["H", 0.6667, 0.6667, 0.2279], ["H", 0.6667, 0.1667, 0.2279], ["H", 0.8333, 0.5, 0.2279], ["H", 0.0, 0.8333, 0.2279], ["H", 1.0, 0.3333, 0.2279], ["Sr", 0.9525, 0.5802, 0.9467], ["Sr", 0.5941, 0.4323, 0.6467], ["O", 0.0366, 0.9591, 0.6175], ["O", 0.959, 0.0302, 0.5661], ["Sr", 0.0328, 0.9396, 0.9472], ["O", 0.4149, 0.341, 0.6142], ["O", 0.173, 0.5317, 0.6645], ["O", 0.8722, 0.8933, 0.6763], ["Sr", 0.7301, 0.1746, 0.942], ["Sr", 0.805, 0.8526, 0.5968], ["Sr", 0.3479, 0.8285, 0.7992], ["O", 0.4218, 0.1562, 0.7096], ["Sr", 0.9135, 0.7609, 0.7108], ["La", 0.2916, 0.0705, 0.6755], ["Sr", 0.9828, 0.111, 0.6492], ["O", 0.5795, 0.6289, 0.8008], ["N", 0.9104, 0.2538, 0.7996], ["O", 0.6352, 0.7634, 0.8755], ["Sr", 0.4904, 0.1884, 0.5948], ["O", 0.2758, 0.2648, 0.7767], ["O", 0.9311, 0.9351, 0.7997], ["O", 0.7068, 0.3538, 0.9625], ["N", 0.1224, 0.886, 0.9053], ["O", 0.6712, 0.2401, 0.7526], ["Sr", 0.9089, 0.3935, 0.7572], ["Sr", 0.0231, 0.4431, 0.7011], ["O", 0.9633, 0.4083, 0.915], ["O", 0.2191, 0.5802, 0.8521], ["Sr", 0.3257, 0.9426, 0.9384], ["O", 0.302, 0.1361, 0.9617], ["Sr", 0.0479, 0.1206, 0.7618], ["O", 0.4962, 0.5504, 0.675], ["Sr", 0.1647, 0.1878, 0.593], ["Sr", 0.6449, 0.7677, 0.6537], ["Sr", 0.6203, 0.1333, 0.7931], ["N", 0.1451, 0.8273, 0.686], ["O", 0.5617, 0.035, 0.5685], ["N", 0.8629, 0.151, 0.7856], ["O", 0.8373, 0.9057, 0.9218], ["Sr", 0.6644, 0.7196, 0.9456], ["Sr", 0.0979, 0.3765, 0.8805], ["Sr", 0.8417, 0.7454, 0.8886], ["Sr", 0.1209, 0.3551, 0.9447], ["Sr", 0.4964, 0.0573, 0.8552], ["O", 0.7147, 0.3026, 0.6222], ["O", 0.6738, 0.5254, 0.9113], ["O", 0.6311, 0.1383, 0.8957], ["Sr", 0.023, 0.4859, 0.8233], ["O", 0.3727, 0.016, 0.774], ["O", 0.4743, 0.5125, 0.9642], ["Sr", 0.4754, 0.5198, 0.5835], ["Sr", 0.5372, 0.7176, 0.7195], ["N", 0.0666, 0.674, 0.6136], ["O", 0.4635, 0.6534, 0.6176], ["Sr", 0.8474, 0.0366, 0.8306], ["O", 0.2857, 0.0944, 0.566], ["O", 0.2421, 0.9128, 0.834], ["Sr", 0.304, 0.4444, 0.6429], ["Sr", 0.4716, 0.5206, 0.8927], ["Sr", 0.9622, 0.4217, 0.6409], ["La", 0.7053, 0.8374, 0.7787], ["Sr", 0.1862, 0.737, 0.7421], ["O", 0.4603, 0.4556, 0.8519], ["O", 0.467, 0.4948, 0.7381], ["O", 0.2373, 0.3768, 0.5644], ["N", 0.8906, 0.594, 0.8484], ["O", 0.5835, 0.9363, 0.8246], ["O", 0.0469, 0.3026, 0.6151], ["Sr", 0.1592, 0.1053, 0.8862], ["Sr", 0.7493, 0.9955, 0.8922], ["O", 0.9429, 0.4256, 0.565], ["O", 0.9147, 0.1825, 0.9668], ["O", 0.8164, 0.8799, 0.7395], ["O", 0.528, 0.9924, 0.9626], ["O", 0.369, 0.6903, 0.5662], ["Sr", 0.8413, 0.0568, 0.7061], ["Sr", 0.0117, 0.7799, 0.8125], ["O", 0.2437, 0.3309, 0.9078], ["O", 0.6202, 0.375, 0.5652], ["O", 0.8495, 0.7095, 0.5664], ["O", 0.8438, 0.7082, 0.9651], ["Sr", 0.8206, 0.5177, 0.5927], ["O", 0.2844, 0.6394, 0.7143], ["Sr", 0.3636, 0.5073, 0.7746], ["O", 0.8775, 0.2343, 0.6735], ["Sr", 0.4594, 0.8519, 0.6031], ["O", 0.3993, 0.9797, 0.6448], ["O", 0.7635, 0.6507, 0.629], ["O", 0.0292, 0.2775, 0.7307], ["La", 0.6384, 0.4795, 0.8289], ["O", 0.9596, 0.5809, 0.7288], ["Sr", 0.1019, 0.8591, 0.5819], ["Sr", 0.1459, 0.7446, 0.8698], ["Sr", 0.4757, 0.6823, 0.841], ["Sr", 0.4753, 0.2871, 0.7487], ["Sr", 0.6462, 0.099, 0.6548], ["Sr", 0.5137, 0.0258, 0.7326], ["O", 0.7165, 0.9842, 0.621], ["O", 0.1522, 0.5328, 0.9746], ["O", 0.1121, 0.639, 0.787], ["La", 0.3095, 0.7605, 0.6747], ["Sr", 0.31, 0.1335, 0.8087], ["Sr", 0.8137, 0.1838, 0.5904], ["Sr", 0.2967, 0.4025, 0.7045], ["La", 0.0003, 0.7797, 0.6446], ["O", 0.2101, 0.2246, 0.6698], ["Sr", 0.1576, 0.5233, 0.5884], ["Sr", 0.7674, 0.3915, 0.8886], ["N", 0.5548, 0.247, 0.8251], ["Sr", 0.5034, 0.3425, 0.9437], ["O", 0.1418, 0.8026, 0.9653], ["O", 0.4994, 0.8156, 0.7618], ["O", 0.573, 0.9195, 0.6919], ["O", 0.9699, 0.1281, 0.8683]]}, "structure_after_r2scan": {"lattice_angstrom": [[9.567, 5.524, 0.0], [-9.567, 5.524, 0.0], [0.0, 0.0, 52.871]], "sites_fractional": [["Ga", 0.9874, 0.4865, 0.5329], ["Ga", 0.1669, 0.8341, 0.5231], ["Ga", 0.9922, 0.0117, 0.5329], ["Ga", 0.181, 0.3415, 0.5329], ["Ga", 0.3325, 0.6787, 0.5325], ["Ga", 0.3221, 0.1524, 0.5334], ["Ga", 0.499, 0.4977, 0.5234], ["Ga", 0.6558, 0.8252, 0.5378], ["Ga", 0.5115, 0.0057, 0.5342], ["Ga", 0.6581, 0.3421, 0.5335], ["Ga", 0.842, 0.674, 0.5327], ["Ga", 0.8346, 0.1676, 0.5233], ["N", 0.1551, 0.6589, 0.5188], ["N", 0.3404, 0.999, 0.5187], ["N", 0.1659, 0.1684, 0.5196], ["N", 0.3371, 0.5122, 0.5182], ["N", 0.5003, 0.8384, 0.5193], ["N", 0.4863, 0.3225, 0.5183], ["N", 0.6708, 0.6644, 0.5192], ["N", 0.823, 0.9942, 0.518], ["N", 0.6692, 0.1786, 0.5193], ["N", 0.8303, 0.5014, 0.5196], ["N", 0.0023, 0.8453, 0.5188], ["N", 0.0087, 0.3338, 0.5186], ["Ga", 0.1655, 0.6632, 0.4815], ["Ga", 0.3375, 0.0025, 0.4816], ["Ga", 0.1665, 0.1668, 0.4828], ["Ga", 0.3322, 0.5018, 0.4813], ["Ga", 0.5013, 0.8347, 0.4831], ["Ga", 0.4982, 0.3299, 0.4814], ["Ga", 0.6694, 0.6693, 0.4821], ["Ga", 0.8314, 0.9965, 0.4817], ["Ga", 0.6646, 0.1678, 0.4818], ["Ga", 0.8326, 0.5003, 0.4828], ["Ga", 0.9977, 0.835, 0.4814], ["Ga", 0.0033, 0.3351, 0.4814], ["N", 0.0, 0.5, 0.4695], ["N", 0.1667, 0.8333, 0.4695], ["N", 0.0, 0.0, 0.4695], ["N", 0.1667, 0.3333, 0.4695], ["N", 0.3333, 0.6667, 0.4695], ["N", 0.3333, 0.1667, 0.4695], ["N", 0.5, 0.5, 0.4695], ["N", 0.6667, 0.8333, 0.4695], ["N", 0.5, 0.0, 0.4695], ["N", 0.6667, 0.3333, 0.4695], ["N", 0.8333, 0.6667, 0.4695], ["N", 0.8333, 0.1667, 0.4695], ["Ga", 0.0, 0.5, 0.4324], ["Ga", 0.1667, 0.8333, 0.4324], ["Ga", 0.0, 0.0, 0.4324], ["Ga", 0.1667, 0.3333, 0.4324], ["Ga", 0.3333, 0.6667, 0.4324], ["Ga", 0.3333, 0.1667, 0.4324], ["Ga", 0.5, 0.5, 0.4324], ["Ga", 0.6667, 0.8333, 0.4324], ["Ga", 0.5, 0.0, 0.4324], ["Ga", 0.6667, 0.3333, 0.4324], ["Ga", 0.8333, 0.6667, 0.4324], ["Ga", 0.8333, 0.1667, 0.4324], ["N", 0.1667, 0.6667, 0.4203], ["N", 0.3333, 1.0, 0.4203], ["N", 0.1667, 0.1667, 0.4203], ["N", 0.3333, 0.5, 0.4203], ["N", 0.5, 0.8333, 0.4203], ["N", 0.5, 0.3333, 0.4203], ["N", 0.6667, 0.6667, 0.4203], ["N", 0.8333, 1.0, 0.4203], ["N", 0.6667, 0.1667, 0.4203], ["N", 0.8333, 0.5, 0.4203], ["N", 0.0, 0.8333, 0.4203], ["N", 1.0, 0.3333, 0.4203], ["Ga", 0.1667, 0.6667, 0.3833], ["Ga", 0.3333, 1.0, 0.3833], ["Ga", 0.1667, 0.1667, 0.3833], ["Ga", 0.3333, 0.5, 0.3833], ["Ga", 0.5, 0.8333, 0.3833], ["Ga", 0.5, 0.3333, 0.3833], ["Ga", 0.6667, 0.6667, 0.3833], ["Ga", 0.8333, 1.0, 0.3833], ["Ga", 0.6667, 0.1667, 0.3833], ["Ga", 0.8333, 0.5, 0.3833], ["Ga", 0.0, 0.8333, 0.3833], ["Ga", 1.0, 0.3333, 0.3833], ["N", 0.0, 0.5, 0.3712], ["N", 0.1667, 0.8333, 0.3712], ["N", 0.0, 0.0, 0.3712], ["N", 0.1667, 0.3333, 0.3712], ["N", 0.3333, 0.6667, 0.3712], ["N", 0.3333, 0.1667, 0.3712], ["N", 0.5, 0.5, 0.3712], ["N", 0.6667, 0.8333, 0.3712], ["N", 0.5, 0.0, 0.3712], ["N", 0.6667, 0.3333, 0.3712], ["N", 0.8333, 0.6667, 0.3712], ["N", 0.8333, 0.1667, 0.3712], ["Ga", 0.0, 0.5, 0.3342], ["Ga", 0.1667, 0.8333, 0.3342], ["Ga", 0.0, 0.0, 0.3342], ["Ga", 0.1667, 0.3333, 0.3342], ["Ga", 0.3333, 0.6667, 0.3342], ["Ga", 0.3333, 0.1667, 0.3342], ["Ga", 0.5, 0.5, 0.3342], ["Ga", 0.6667, 0.8333, 0.3342], ["Ga", 0.5, 0.0, 0.3342], ["Ga", 0.6667, 0.3333, 0.3342], ["Ga", 0.8333, 0.6667, 0.3342], ["Ga", 0.8333, 0.1667, 0.3342], ["N", 0.1667, 0.6667, 0.3221], ["N", 0.3333, 1.0, 0.3221], ["N", 0.1667, 0.1667, 0.3221], ["N", 0.3333, 0.5, 0.3221], ["N", 0.5, 0.8333, 0.3221], ["N", 0.5, 0.3333, 0.3221], ["N", 0.6667, 0.6667, 0.3221], ["N", 0.8333, 1.0, 0.3221], ["N", 0.6667, 0.1667, 0.3221], ["N", 0.8333, 0.5, 0.3221], ["N", 0.0, 0.8333, 0.3221], ["N", 1.0, 0.3333, 0.3221], ["H", 0.3333, 1.0, 0.3028], ["H", 0.1667, 0.1667, 0.3028], ["H", 0.3333, 0.5, 0.3028], ["H", 0.5, 0.8333, 0.3028], ["H", 0.6667, 0.6667, 0.3028], ["H", 0.6667, 0.1667, 0.3028], ["H", 0.8333, 0.5, 0.3028], ["H", 0.0, 0.8333, 0.3028], ["H", 1.0, 0.3333, 0.3028], ["Ga", 0.017, 0.5005, 0.0026], ["Ga", 0.1672, 0.8289, 0.9993], ["Ga", 0.9991, 0.0055, 0.0077], ["Ga", 0.1663, 0.3509, 0.0026], ["Ga", 0.3227, 0.6542, 0.0018], ["Ga", 0.3259, 0.1571, 0.9966], ["Ga", 0.5024, 0.5012, 0.9978], ["Ga", 0.6637, 0.8325, 0.9939], ["Ga", 0.5031, 0.0008, 0.9972], ["Ga", 0.6828, 0.335, 0.9981], ["Ga", 0.8336, 0.6712, 0.9984], ["Ga", 0.8447, 0.1653, 0.9996], ["N", 0.1694, 0.6708, 0.0144], ["N", 0.3331, 0.9984, 0.0109], ["N", 0.1694, 0.1765, 0.011], ["N", 0.3417, 0.5003, 0.0136], ["N", 0.4927, 0.829, 0.0103], ["N", 0.5033, 0.3279, 0.0083], ["N", 0.6668, 0.6634, 0.0114], ["N", 0.8288, 0.9958, 0.0131], ["N", 0.6738, 0.165, 0.0109], ["N", 0.8459, 0.5071, 0.0106], ["N", 0.0031, 0.838, 0.0118], ["N", 0.9965, 0.3302, 0.0152], ["Ga", 0.1678, 0.6679, 0.0504], ["Ga", 0.3343, 0.9998, 0.048], ["Ga", 0.1702, 0.1703, 0.0495], ["Ga", 0.3363, 0.5013, 0.0499], ["Ga", 0.4997, 0.8335, 0.0476], ["Ga", 0.5009, 0.3332, 0.0471], ["Ga", 0.6661, 0.6668, 0.0478], ["Ga", 0.829, 0.9988, 0.0496], ["Ga", 0.6673, 0.1661, 0.048], ["Ga", 0.8344, 0.501, 0.0483], ["Ga", 0.0, 0.8309, 0.0494], ["Ga", 0.9984, 0.3321, 0.0508], ["N", 0.0, 0.5, 0.0612], ["N", 0.1667, 0.8333, 0.0612], ["N", 0.0, 0.0, 0.0612], ["N", 0.1667, 0.3333, 0.0612], ["N", 0.3333, 0.6667, 0.0612], ["N", 0.3333, 0.1667, 0.0612], ["N", 0.5, 0.5, 0.0612], ["N", 0.6667, 0.8333, 0.0612], ["N", 0.5, 0.0, 0.0612], ["N", 0.6667, 0.3333, 0.0612], ["N", 0.8333, 0.6667, 0.0612], ["N", 0.8333, 0.1667, 0.0612], ["Ga", 0.0, 0.5, 0.0982], ["Ga", 0.1667, 0.8333, 0.0982], ["Ga", 0.0, 0.0, 0.0982], ["Ga", 0.1667, 0.3333, 0.0982], ["Ga", 0.3333, 0.6667, 0.0982], ["Ga", 0.3333, 0.1667, 0.0982], ["Ga", 0.5, 0.5, 0.0982], ["Ga", 0.6667, 0.8333, 0.0982], ["Ga", 0.5, 0.0, 0.0982], ["Ga", 0.6667, 0.3333, 0.0982], ["Ga", 0.8333, 0.6667, 0.0982], ["Ga", 0.8333, 0.1667, 0.0982], ["N", 0.1667, 0.6667, 0.1104], ["N", 0.3333, 1.0, 0.1104], ["N", 0.1667, 0.1667, 0.1104], ["N", 0.3333, 0.5, 0.1104], ["N", 0.5, 0.8333, 0.1104], ["N", 0.5, 0.3333, 0.1104], ["N", 0.6667, 0.6667, 0.1104], ["N", 0.8333, 1.0, 0.1104], ["N", 0.6667, 0.1667, 0.1104], ["N", 0.8333, 0.5, 0.1104], ["N", 0.0, 0.8333, 0.1104], ["N", 1.0, 0.3333, 0.1104], ["Ga", 0.1667, 0.6667, 0.1474], ["Ga", 0.3333, 1.0, 0.1474], ["Ga", 0.1667, 0.1667, 0.1474], ["Ga", 0.3333, 0.5, 0.1474], ["Ga", 0.5, 0.8333, 0.1474], ["Ga", 0.5, 0.3333, 0.1474], ["Ga", 0.6667, 0.6667, 0.1474], ["Ga", 0.8333, 1.0, 0.1474], ["Ga", 0.6667, 0.1667, 0.1474], ["Ga", 0.8333, 0.5, 0.1474], ["Ga", 0.0, 0.8333, 0.1474], ["Ga", 1.0, 0.3333, 0.1474], ["N", 0.0, 0.5, 0.1595], ["N", 0.1667, 0.8333, 0.1595], ["N", 0.0, 0.0, 0.1595], ["N", 0.1667, 0.3333, 0.1595], ["N", 0.3333, 0.6667, 0.1595], ["N", 0.3333, 0.1667, 0.1595], ["N", 0.5, 0.5, 0.1595], ["N", 0.6667, 0.8333, 0.1595], ["N", 0.5, 0.0, 0.1595], ["N", 0.6667, 0.3333, 0.1595], ["N", 0.8333, 0.6667, 0.1595], ["N", 0.8333, 0.1667, 0.1595], ["Ga", 0.0, 0.5, 0.1965], ["Ga", 0.1667, 0.8333, 0.1965], ["Ga", 0.0, 0.0, 0.1965], ["Ga", 0.1667, 0.3333, 0.1965], ["Ga", 0.3333, 0.6667, 0.1965], ["Ga", 0.3333, 0.1667, 0.1965], ["Ga", 0.5, 0.5, 0.1965], ["Ga", 0.6667, 0.8333, 0.1965], ["Ga", 0.5, 0.0, 0.1965], ["Ga", 0.6667, 0.3333, 0.1965], ["Ga", 0.8333, 0.6667, 0.1965], ["Ga", 0.8333, 0.1667, 0.1965], ["N", 0.1667, 0.6667, 0.2086], ["N", 0.3333, 1.0, 0.2086], ["N", 0.1667, 0.1667, 0.2086], ["N", 0.3333, 0.5, 0.2086], ["N", 0.5, 0.8333, 0.2086], ["N", 0.5, 0.3333, 0.2086], ["N", 0.6667, 0.6667, 0.2086], ["N", 0.8333, 1.0, 0.2086], ["N", 0.6667, 0.1667, 0.2086], ["N", 0.8333, 0.5, 0.2086], ["N", 0.0, 0.8333, 0.2086], ["N", 1.0, 0.3333, 0.2086], ["H", 0.3333, 1.0, 0.2279], ["H", 0.1667, 0.1667, 0.2279], ["H", 0.3333, 0.5, 0.2279], ["H", 0.5, 0.8333, 0.2279], ["H", 0.6667, 0.6667, 0.2279], ["H", 0.6667, 0.1667, 0.2279], ["H", 0.8333, 0.5, 0.2279], ["H", 0.0, 0.8333, 0.2279], ["H", 1.0, 0.3333, 0.2279], ["Sr", 0.9351, 0.5657, 0.9434], ["Sr", 0.5855, 0.4168, 0.6478], ["O", 0.0373, 0.9444, 0.6175], ["O", 0.9605, 0.0518, 0.5654], ["Sr", 0.0242, 0.922, 0.9491], ["O", 0.4028, 0.3184, 0.6175], ["O", 0.1463, 0.4913, 0.6696], ["O", 0.841, 0.8611, 0.6749], ["Sr", 0.7303, 0.1623, 0.9416], ["Sr", 0.8154, 0.8466, 0.5916], ["Sr", 0.3475, 0.7873, 0.7988], ["O", 0.436, 0.1458, 0.6987], ["Sr", 0.9154, 0.7563, 0.7096], ["La", 0.2798, 0.0581, 0.6672], ["Sr", 0.9585, 0.0846, 0.6473], ["O", 0.5593, 0.591, 0.7996], ["N", 0.9136, 0.244, 0.7994], ["O", 0.601, 0.7181, 0.8852], ["Sr", 0.4894, 0.1777, 0.5951], ["O", 0.2694, 0.2282, 0.7694], ["O", 0.928, 0.9082, 0.797], ["O", 0.7243, 0.3513, 0.9637], ["N", 0.1074, 0.8411, 0.9048], ["O", 0.6545, 0.2069, 0.7458], ["Sr", 0.8937, 0.3659, 0.7582], ["Sr", 0.9652, 0.4071, 0.7008], ["O", 0.9521, 0.3811, 0.9136], ["O", 0.2249, 0.5571, 0.851], ["Sr", 0.3132, 0.9237, 0.9371], ["O", 0.285, 0.1235, 0.9621], ["Sr", 0.0271, 0.0968, 0.759], ["O", 0.4762, 0.5364, 0.6739], ["Sr", 0.1657, 0.1766, 0.5923], ["Sr", 0.6195, 0.7496, 0.6496], ["Sr", 0.5983, 0.077, 0.784], ["N", 0.1346, 0.8215, 0.6824], ["O", 0.5665, 0.0462, 0.5675], ["N", 0.8552, 0.1449, 0.7844], ["O", 0.8694, 0.9115, 0.9159], ["Sr", 0.6622, 0.705, 0.941], ["Sr", 0.0836, 0.3491, 0.8784], ["Sr", 0.8284, 0.7093, 0.8869], ["Sr", 0.1114, 0.3374, 0.9423], ["Sr", 0.4929, 0.0371, 0.8504], ["O", 0.7046, 0.2996, 0.6244], ["O", 0.6823, 0.4948, 0.9124], ["O", 0.6207, 0.1164, 0.8938], ["Sr", 0.0253, 0.4661, 0.8231], ["O", 0.3384, 0.9501, 0.7688], ["O", 0.4808, 0.4986, 0.9629], ["Sr", 0.4863, 0.5074, 0.5872], ["Sr", 0.5291, 0.6945, 0.7135], ["N", 0.0447, 0.6416, 0.6192], ["O", 0.4122, 0.6263, 0.6168], ["Sr", 0.8434, 0.0225, 0.8262], ["O", 0.2835, 0.0848, 0.5661], ["O", 0.2448, 0.8844, 0.8309], ["Sr", 0.281, 0.4155, 0.6433], ["Sr", 0.4648, 0.469, 0.8945], ["Sr", 0.9494, 0.3983, 0.6403], ["La", 0.7007, 0.7933, 0.7755], ["Sr", 0.1725, 0.7186, 0.7436], ["O", 0.5052, 0.4449, 0.8533], ["O", 0.4532, 0.4806, 0.7352], ["O", 0.2505, 0.3816, 0.5654], ["N", 0.8888, 0.5686, 0.8455], ["O", 0.5795, 0.903, 0.826], ["O", 0.0405, 0.2816, 0.6158], ["Sr", 0.1048, 0.0572, 0.8898], ["Sr", 0.7315, 0.969, 0.8897], ["O", 0.9474, 0.4197, 0.5656], ["O", 0.9158, 0.1815, 0.9673], ["O", 0.8308, 0.8754, 0.7374], ["O", 0.5144, 0.0225, 0.9629], ["O", 0.3127, 0.7116, 0.5654], ["Sr", 0.8194, 0.0311, 0.7038], ["Sr", 0.0138, 0.7575, 0.8104], ["O", 0.2221, 0.298, 0.9052], ["O", 0.6154, 0.378, 0.5654], ["O", 0.8944, 0.7129, 0.5661], ["O", 0.8391, 0.695, 0.9638], ["Sr", 0.8197, 0.5062, 0.5921], ["O", 0.2956, 0.6637, 0.7136], ["Sr", 0.3494, 0.4666, 0.773], ["O", 0.8521, 0.2072, 0.6729], ["Sr", 0.4738, 0.8508, 0.5984], ["O", 0.3904, 0.9752, 0.6354], ["O", 0.7248, 0.6305, 0.6237], ["O", 0.0189, 0.2721, 0.7299], ["La", 0.6398, 0.4452, 0.8235], ["O", 0.9384, 0.5651, 0.7297], ["Sr", 0.1321, 0.8398, 0.5853], ["Sr", 0.1483, 0.7241, 0.8681], ["Sr", 0.4828, 0.6533, 0.8437], ["Sr", 0.4772, 0.277, 0.7384], ["Sr", 0.6268, 0.0815, 0.6524], ["Sr", 0.4864, 0.9893, 0.7246], ["O", 0.717, 0.9707, 0.6196], ["O", 0.1634, 0.496, 0.9778], ["O", 0.1101, 0.6103, 0.7865], ["La", 0.2779, 0.7299, 0.6714], ["Sr", 0.3023, 0.09, 0.8003], ["Sr", 0.825, 0.1689, 0.5869], ["Sr", 0.2539, 0.3888, 0.7033], ["La", 0.9665, 0.7558, 0.6442], ["O", 0.1821, 0.1995, 0.6708], ["Sr", 0.164, 0.5174, 0.5906], ["Sr", 0.7606, 0.3641, 0.8865], ["N", 0.5478, 0.2084, 0.8164], ["Sr", 0.5118, 0.3197, 0.9468], ["O", 0.138, 0.7826, 0.9657], ["O", 0.5305, 0.8281, 0.762], ["O", 0.5637, 0.9006, 0.6873], ["O", 0.9481, 0.1047, 0.8657]]}, "definitions": "The barrier for holes is the channel's valence edge less the insulator's, and that for electrons is the insulator's conduction edge less the channel's. By our own rule, the glass's valence edge passes over one filled level for every 20 anions, which in oxides usually puts it 0.2 to 0.7 eV under the highest, and with nitrogen can put it further. Its conduction edge passes over up to as many empty levels that are spread over fewer than ten atoms.", "notes_on_the_results": {"known_limit": "Against 12 measured cases on GaN and SiC, ten of this method's conduction edges were within about 0.8 eV, as often high as low. MgO's was about 3 eV too low, and that of an oxide of Al and Ti 1.5 eV too high. So a change in the barrier for electrons between insulators was no better than predicting none. "}, "run_times": ["r²SCAN and HSE06 on the channel's crystal (4 atoms): 11 s on 16 vCPUs (Intel Xeon).", "melt, quench and vibrations of the glass with PET-MAD, 6 runs (100 atoms): 1,934 to 2,288 s each on 4 vCPUs (AMD EPYC).", "r²SCAN relaxation of the glass in the DFT code, 5 runs (100 atoms): 324 to 1,024 s each on 16 vCPUs (Intel Xeon).", "levels of the glass in the DFT code, once with HSE06 and twice with dielectric-dependent PBE0, 5 runs (100 atoms): 386 to 918 s each on 16 vCPUs (AMD EPYC, Intel Xeon).", "r²SCAN relaxation of the glass in the DFT code, with no result: 416 s on 16 vCPUs (Intel Xeon).", "melt and quench of the insulator on the channel with PET-MAD, 10 runs (282 atoms): 1,348 to 2,188 s each on 16 vCPUs (AMD EPYC).", "r²SCAN relaxation of the stack in the DFT code, 10 runs (372 atoms): 575 to 3,133 s each on 16 vCPUs (Intel Xeon)."]}